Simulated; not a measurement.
{"formula": "K4U3ZrS8", "space_group": "R-3m", "property": "band gap", "method": {"name": "HSE06, without phonons or spin–orbit coupling", "program": "dft", "known_error": "In our tests HSE06 left no gap in two magnets that are measured to have one of about 1 eV or more."}, "notes": ["The calculation keeps the crystal's symmetry, so it could miss a gap that needs orbitals or charges to order, or atoms to pair.", "The remaining notes are on the crystal's structure and ground state.", "A partly filled 5f shell has several states in r²SCAN, and a calculation can end in one that is up to 0.1 eV per atom above the lowest, with another gap and another ranking of the magnetic orders. In our tests, r²SCAN's volumes for metals with moments on uranium ran from 4% too small to 7% too large.", "DFT can miss strong correlation in the 5f bands of uranium, so the real states at the Fermi level may be quite different.", "r²SCAN+rVV10 can give a metal moments that are too large, or that the real one lacks, and can choose the wrong order."], "caution": "The crystal's structure or ground state is in some doubt; see the notes after the results.", "values": {"band_gap_eV": 0.0}, "structure": {"cell": {"a": 7.972, "c": 22.146}, "sites": [["K", "3a", 0, 0, 0], ["K", "9e", 0.5, 0, 0], ["U", "9d", 0.5, 0, 0.5], ["Zr", "3b", 0, 0, 0.5], ["S", "6c", 0, 0, 0.2388], ["S", "18h", 0.1591, 0.8409, 0.5688]], "relaxed_in": "r²SCAN+rVV10", "starting_structure": "a calculated one from the Alexandria database"}, "ground_state": {"method": "r²SCAN+rVV10", "program": "dft", "energy_above_hull_meV_per_atom": 21, "band_gap_eV": 0.0, "band_gap_with_spin_orbit_eV": 0.0, "magnetic_order": "antiferromagnetic", "kind_of_order_is_decided_in_this_method": false}, "notes_on_the_results": {"notes": ["The remaining notes are on the crystal's structure and ground state.", "The ground state's moments on uranium are the spins alone, without the orbital moments that spin–orbit coupling brings. The real moments on uranium, and their order, may be quite different, and in many such metals they vanish.", "The magnetic order is undecided, since the lowest states are too close to rank with confidence.", "Spin–orbit coupling takes the ground state's density of states at the Fermi level from 0.28 to 0.48 per eV per atom."]}, "run_times": {"this_property": ["HSE06 single point with band energies, 2 runs (32 atoms, 25 k-points, bands at 7 k-points, spin-polarised): 27 to 47 min each on 32 vCPUs (Intel Xeon).", "PBEsol+U single point, 3 runs (32 atoms, 4 k-points, spin-polarised): 16 s to 6.2 min each on 4 vCPUs, summing to 7.1 min.", "PBEsol+U search for the lowest filling of the orbitals (32 atoms, 4 k-points, spin-polarised, light settings): 78 s on 4 vCPUs (AMD EPYC).", "HSE06 single point with band energies, with its SCF unconverged, 4 runs (32 atoms, 25 k-points, bands at 7 k-points, spin-polarised): 7.0 to 11 min each on 32 vCPUs (Intel Xeon), summing to 36 min.", "Together these used 60 vCPU-hours."]}}